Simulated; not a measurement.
{"formula": "SrMgSnSe4", "space_group": "Fdd2", "property": "relaxed structure and ground state", "method": {"name": "r²SCAN+D4", "program": "dft", "in_general": "The crystal is relaxed with density functional theory in a plane-wave PAW code, using r²SCAN+D4, with spin. That is r²SCAN, a meta-GGA functional, with the D4 correction for dispersion forces. DFT starts from a learned potential's guess (PET-MAD or PET-OMat) where that lies near the starting structure, and from the starting structure too where the guess goes far. A few collinear magnetic orders are tried wherever a moment survives, and the relaxation keeps the starting symmetry unless such an order lowers it. All this is at 0 K, for perfectly ordered crystals, without zero-point energy, spin–orbit coupling or a Hubbard U. D4 adds an attraction between pairs of atoms, whose strength goes by their elements, their numbers of neighbours and their estimated charges, and a term for triples. For many elements the pairs' strength can change abruptly with the number of neighbours, which put steps of up to 40 meV per atom in the energies of their measured crystals as we scaled the cells. Such steps turned up with Be, Na, Mg, K, Ca, Cr, Mn, Fe, Co, Ni, Rb, Sr, Tc, Ru, Pd, In, Sn, Cs, Ba, Eu, Re, Os, Tl and Pb, though seldom with some of them. Smaller ones, of up to about 7 meV per atom, also turned up with some of the other elements, most often Mo and W."}, "notes": ["The dispersion term of r²SCAN+D4 can change abruptly with an atom's number of neighbours. As we scaled measured crystals' cells, this put steps of up to 29 meV per atom in the energies of some with Mg, and of up to 14 meV per atom in the energies of some with Sr, and of up to 7 meV per atom in the energies of some with Sn. We didn't check this crystal or its elements' references for such a step. One could make its cell and energy wrong."], "structure": {"cell": {"a": 21.842, "b": 21.972, "c": 13.438}, "sites": [["Sr", "8a", 0, 0, 0], ["Sr", "8a", 0, 0, 0.4961], ["Sr", "16b", 0.0018, 0.2473, 0.9977], ["Mg", "16b", 0.0732, 0.3745, 0.2831], ["Mg", "16b", 0.1125, 0.3764, 0.7501], ["Sn", "16b", 0.0694, 0.1252, 0.2068], ["Sn", "16b", 0.1149, 0.1246, 0.7472], ["Se", "16b", 0.0317, 0.1233, 0.876], ["Se", "16b", 0.0325, 0.3758, 0.6143], ["Se", "16b", 0.0376, 0.3743, 0.1026], ["Se", "16b", 0.0394, 0.1268, 0.3876], ["Se", "16b", 0.1231, 0.2144, 0.6285], ["Se", "16b", 0.1236, 0.0368, 0.6248], ["Se", "16b", 0.124, 0.0351, 0.1287], ["Se", "16b", 0.1241, 0.2142, 0.1257]], "relaxed_in": "r²SCAN+D4", "starting_structure": "a measured one from the Crystallography Open Database", "before_relaxation": {"space_group": "Fdd2", "cell": {"a": 21.76, "b": 21.858, "c": 13.406}, "sites": [["Sr", "8a", 0, 0, 0], ["Sr", "8a", 0, 0, 0.4958], ["Sr", "16b", 0.002, 0.2473, 0.9963], ["Mg", "16b", 0.0738, 0.3746, 0.2809], ["Mg", "16b", 0.1118, 0.3765, 0.7493], ["Sn", "16b", 0.0693, 0.1251, 0.2063], ["Sn", "16b", 0.1148, 0.1246, 0.7467], ["Se", "16b", 0.0317, 0.1232, 0.875], ["Se", "16b", 0.0323, 0.3758, 0.614], ["Se", "16b", 0.0377, 0.3743, 0.1014], ["Se", "16b", 0.0395, 0.1267, 0.3861], ["Se", "16b", 0.1225, 0.2146, 0.6289], ["Se", "16b", 0.1234, 0.037, 0.6249], ["Se", "16b", 0.1241, 0.0352, 0.1288], ["Se", "16b", 0.1236, 0.2144, 0.1262]]}}, "values": {"volume_Å3_per_atom": 28.79, "density_g_per_cm3": 4.5, "formation_energy_eV_per_atom": -1.296, "band_gap_eV": 2.44, "least_direct_gap_eV": 2.44, "magnetic_order": "none"}, "measured": ["Measured at an unlisted temperature: a = 21.760 Å, b = 21.858 Å and c = 13.406 Å (Assoud et al., Chemistry of Materials, 2004; COD 4000405). The relaxed volume is 1.1% larger. In the measured cell, the relaxed fractional coordinates put every atom within 0.03 Å of its measured place."], "notes_on_the_results": {"notes": ["Relaxed SrMgSnSe₄: space group Fdd2, 56 atoms in the primitive cell, 28.79 Å³ per atom, 4.50 g/cm³", "Neighbours: Sr1, Sr2 and Sr3 have 8 Se at 3.21 to 3.35 Å. Mg1 and Mg2 have 4 Se at 2.53 to 2.62 Å [MgSe₄, with angles of 97 to 127°]. Sn1 and Sn2 have 4 Se at 2.51 to 2.56 Å [SnSe₄, with angles of 100 to 122°]. Se1, Se2, Se3, Se4, Se5, Se6, Se7 and Se8 have 1 Sn at 2.51 to 2.56 Å, 1 Mg at 2.53 to 2.62 Å and 2 Sr at 3.21 to 3.35 Å. The shortest Mg–Sn distance is 3.31 Å.", "Formation energy: −1.296 eV per atom, from fcc Sr (space group Fm-3m, ferromagnetic in r²SCAN+D4, unlike the real metal; the moments lower it by about 8 meV per atom), hcp Mg (space group P6_3/mmc), grey Sn (space group Fd-3m) and trigonal Se (space group P3_121).", "Magnetism: no moments survive from a start with parallel spins.", "Band gap (r²SCAN+D4): 2.44 eV, direct, at Γ."]}, "run_times": {"this_calculation": ["The learned potential PET-MAD, first guess at the structure, which DFT may not use (56 atoms): 12 s on 4 vCPUs (Intel Xeon).", "r²SCAN+D4 single point, 2 runs (56 atoms): 91 s (9 k-points, spin-polarised) and 93 s (3×3×3 k-mesh) on 16 vCPUs (Intel Xeon).", "r²SCAN+D4 relaxation (56 atoms, 9 k-points, 5 steps): 50 s on 16 vCPUs (AMD EPYC).", "r²SCAN+D4 single point with band energies, 2 runs (56 atoms, 2×2×2 k-mesh): 50 s (bands at 12 k-points) and 72 s (bands at 14 k-points) on 16 vCPUs (AMD EPYC).", "Together these used 96 vCPU-minutes."]}}